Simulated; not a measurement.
{"what": "Modifying a surface, as before an etch: added HF, on a rearranged form of hydroxylated α-Al₂O₃(1-102), with terminal OH and bridging OH", "coverage": "1 HF molecule in the cell, which is 0.8 per nm², or 1/5 for each (1×1) cell of the unreconstructed face", "series": "The coverage changes, through 1, 2, 4, 6 and 8 in the cell.", "method": "Plane-wave PAW DFT in our DFT code, with a smooth cutoff centred on 570 eV, a Γ-centred 2×2 mesh, a dipole correction, and Gaussian smearing of 0.02 eV, extrapolated to zero. Slabs and gases were relaxed in r²SCAN+rVV10. RPBE, rev-vdW-DF2 and HSE06 are single points on the r²SCAN+rVV10 structures and lattice, and of those only rev-vdW-DF2 has dispersion. The cell keeps the untreated lattice, so a modified layer can be strained. Energies have no zero-point, thermal or spin–orbit terms, and none is a barrier. Each slab's energy had a search for lower electronic states, spin-polarised ones included (a lighter one in HSE06). Each gas is the lowest of a few shapes, in each functional's own lowest spin, which needn't be the measured ground state.", "starting_surface": "Al₆₀H₂₀O₁₀₀, over 121.7 Å². The slab was cut from the bulk crystal, with 3 layers of five planes, of which the lowest is held. Water was split on it, at places that were sought with the learned potential PET-MAD and ranked in r²SCAN+rVV10. Its back has the same ending, which is held too. All that, and any count in its name, describes the surface as it was first made. A further search with nothing added, on learned potentials and then in DFT, found a rearranged form, which is the start here. Its energy against the first, in eV a cell, is -0.35 in r²SCAN+rVV10, +0.01 in RPBE and -0.27 in rev-vdW-DF2. Back bonds broken: none. New ones: none. It has 4 fewer OH and 2 more H₂O. A real surface needn't have this form.", "search": "Basin hopping with short anneals, on the learned potentials PET-MAD-XS and PET-MAD-S (1.6), which have no spin, tried 4,265 structures, with the added atoms on the surface, in its bonds and beneath it. The lowest from a search that began on the surface as it was first made was a start and a candidate too. The lowest structures with other added elements were also tried here, first on a learned potential. The surface's own atoms could move, but none was added or lost. A structure didn't count if a molecule had come off (but for a hydride that hydrogen bonds hold), if two like added atoms had bonded, if one lay among the held atoms, or if it stood over 6 Å above the starting top. DFT calculated 17 of them and relaxed 13, with PET-MAD-S choosing the optimiser's steps. The lowest in this cell needn't be the real surface's form, nor one that it can reach.", "known_errors": "This surface's values haven't been checked against measurements. On elemental metals, r²SCAN+rVV10 overbound 14 measured adatoms by a mean 12% of their bonds (0.41 eV), and RPBE erred by 5%. Against nine measured enthalpies of reactions among main-group gases, the bare electronic energies were off by a mean 2% (0.16 eV) in r²SCAN+rVV10, 8% in RPBE, 5% in rev-vdW-DF2 and 2% in HSE06. Against four of tungsten's fluorides, which also lack spin–orbit coupling, r²SCAN+rVV10 overbound by a mean 7% (0.9 eV). Removal energies haven't been checked against measurements, and aren't etch rates. They can jump by several eV between coverages, with how well the hole heals. Of about 1,600 whose remaining atoms another calculation also reached, a fifth were over 10% lower with the rest in its lowest known form. RPBE's removal energies can be far below the others'. In one test each on Si, TiN and HfO₂, relaxing the slabs in RPBE at its own volume raised them by 1, 5 and 19% (up to 0.65 eV), which closed under a fifth of that difference. A second search, twice as hard and from another seed, ended over 0.05 eV a cell above or below the first in 3 of 78 plain overlayers, and in 33 of 76 rebuilt layers. Those 33 differed by a median 3% of the mean reaction energy (0.04 eV), and four by over 10%. On the same structures and one k-point, VASP differed from our DFT code by a mean 0.7% in both 173 reaction energies (0.01 eV) and 100 removal energies (0.03 eV).", "lowest_structure_in_r²SCAN+rVV10": "The added atoms lie on the surface, and break none of its back bonds. Still whole: 0 of the 1 HF.", "reaction_energies_eV (negative is downhill)": [{"reaction": "HF(g) → HF(surface, split or whole)", "mean_from_the_starting_surface": {"r²SCAN+rVV10": -2.44, "RPBE": -1.81, "rev-vdW-DF2": -2.17, "HSE06": -2.18}, "methods_on_its_sign": "they agree"}], "taking_off_an_atom": {"about": "The energy to take one atom of the surface into the gas, alone or with ligands from within 5 Å. PET-MAD-S ranked up to 12 unlike atoms that have enough within that reach, mostly with only their own and the nearest others, and DFT relaxed what the easiest of those left behind. That had no further search, so each value is an upper bound on its reaction's energy in this cell. A lone atom was taken from a modified site. Bonds and moves are net changes, since a like atom can drop into the hole. Only these products were tried.", "from_this_surface": [{"leaves_as": "H₂O(g)", "its_unpaired_electrons_in_r²SCAN+rVV10": 0, "energy_eV": {"r²SCAN+rVV10": 1.97, "RPBE": 1.11, "rev-vdW-DF2": 1.73, "HSE06": 1.63}, "methods_on_the_sign": "they agree", "bonds_cut": {"Al–O": 1}, "its_ligands": "It had 2 of its 2 ligands already.", "atoms_tried": 12, "largest_move_of_the_rest_Å": 0.79, "with_the_rest_in_its_lowest_known_form": {"about": "Another calculation reached a lower structure of the remaining atoms, as the surface with OH replaced by F (1 in the cell). Getting there from this one may take several hops, which weren't calculated.", "energy_eV": {"r²SCAN+rVV10": 1.87, "RPBE": 1.18, "rev-vdW-DF2": 1.65, "HSE06": 1.59}}}]}, "the_modified_layer": {"about": "All in r²SCAN+rVV10, as means over each group. For the surface's own atoms, two numbers are the values before and after the modification. Bonds are judged by distance. A back bond joins two of the starting surface's atoms, other than H and terminal groups, and counts as broken once it's 25% longer or another atom has gone into it. ICOHP (more negative for a stronger covalent bond, and not a bond energy) and the bond order ICOBI come from our DFT code's own, still provisional projection, and compare only between bonds of the same elements. Bader's charges are left out where their basins are in doubt. Löwdin's depend on the projection, and show only trends.", "added_atoms": [{"atoms": "1 F, bonded to 1 Al", "height_over_those_Å": 1.56, "Bader_charge_e": -0.88, "Löwdin_charge_e": -0.55, "F–Al": {"length_Å": 1.757, "ICOHP_eV": -6.5, "ICOBI": 0.47}}, {"atoms": "1 H, bonded to 1 O", "height_over_those_Å": 0.63, "Bader_charge_e": 0.64, "Löwdin_charge_e": 0.41, "H–O": {"length_Å": 0.978, "ICOHP_eV": -9.25, "ICOBI": 0.75}}], "lowest_and_highest_added_atom_over_the_starting_top_Å": [-1.41, -0.83], "mean_distance_to_the_nearest_like_added_atom_Å": {"F": 10.8, "H": 10.8}, "the_surface's_atoms": [{"atoms": "1 Al, bonded to 1 F of the added atoms", "rise_Å": 0.26, "Bader_charge_e": [2.58, 2.61], "change_of_Löwdin_charge_e": -0.02, "back_bonds_an_atom": {"before": 5.0, "kept": 5.0}, "kept_back_bonds": {"to": "O", "length_Å": [1.852, 1.927], "ICOHP_eV": [-5.2, -4.49], "ICOBI": [0.461, 0.384]}}, {"atoms": "1 O, bonded to 1 H of the added atoms", "rise_Å": 0.14, "Bader_charge_e": [-1.7, -1.53], "change_of_Löwdin_charge_e": 0.16, "back_bonds_an_atom": {"before": 3.0, "kept": 3.0}, "kept_back_bonds": {"to": "Al", "length_Å": [1.838, 1.998], "ICOHP_eV": [-5.59, -3.88], "ICOBI": [0.499, 0.339]}}], "broken_back_bonds_in_the_cell": 0}, "levels_eV": {"about": "The edges are the highest filled and lowest empty levels on the mesh, from the vacuum over the top face. The whole slab's are often states of its untreated back, so the upper half's take only levels with a third or more of their weight above about the starting slab's middle, and can jump by 1 eV or more as a level crosses that share. They are a thin slab's, which may be surface states, and aren't the bulk's ionisation energy or electron affinity.", "edges": {"r²SCAN+rVV10": {"before": {"whole_slab": [-6.41, -1.4], "upper_half": [-6.41, -1.4]}, "after": {"whole_slab": [-6.18, -1.24], "upper_half": [-6.18, -1.24]}}, "HSE06": {"before": {"whole_slab": [-7.22, -1.23], "upper_half": [-7.22, -1.23]}, "after": {"whole_slab": [-7.01, -1.11], "upper_half": [-7.01, -1.11]}}}, "rise_of_the_vacuum_level_over_the_held_atoms'_potential": {"r²SCAN+rVV10": -0.22, "RPBE": -0.21, "rev-vdW-DF2": -0.23, "HSE06": -0.21}}, "other_structures": {"others_that_r²SCAN+rVV10_relaxed_to_within_0.01_to_0.2_eV_a_cell": 4, "some_with_other_sites_or_bonds (which needn't be the next lowest)": [{"r²SCAN+rVV10_energy_above_this_one_eV_a_cell": 0.65, "added_atoms": "1 F bonded to 2 Al; 1 H bonded to 1 O. Broken bonds of the surface's own: 3. New ones: 1."}]}, "structure": {"about": "Relaxed in r²SCAN+rVV10, in Cartesian Å, and without its 115 deepest atoms.", "cell": [[10.798, 0.0, 0.0], [0.674, 11.272, 0.0], [0.0, 0.0, 33.0]], "added": ["F 1.61 4.76 14.46", "H 11.08 5.90 13.87"], "others": ["H 10.85 11.12 15.31", "H 5.82 2.07 15.29", "H 8.72 7.30 15.24", "H 6.35 4.29 14.78", "H 7.07 5.78 14.77", "H 10.50 1.97 14.75", "H 0.51 3.39 14.74", "O 6.24 5.26 14.60", "O 10.44 2.97 14.60", "O 10.10 0.43 14.56", "O 5.88 2.68 14.55", "O 8.14 7.04 14.52", "H 4.40 3.67 13.90", "H 6.89 8.17 13.88", "H 8.61 1.37 13.88", "O 6.55 8.85 13.25", "O 10.76 6.57 13.24", "O 4.11 4.30 13.21", "O 8.32 2.02 13.20", "O 6.39 0.18 13.14", "O 11.25 9.20 13.12", "O 2.17 2.45 13.11", "O 2.43 11.06 13.10", "O 8.78 4.71 13.10", "O 4.60 7.01 13.09", "Al 11.44 11.07 12.99", "Al 6.44 2.04 12.96", "Al 8.87 6.53 12.93", "Al 2.26 4.28 12.90", "Al 5.60 5.53 12.86", "Al 9.78 3.26 12.85", "Al 3.06 0.98 12.69", "Al 8.00 10.04 12.65", "Al 1.39 7.79 12.65", "Al 4.78 8.77 12.64", "O 4.66 10.55 12.19", "O 2.17 6.09 12.19", "O 8.79 8.35 12.18", "O 4.66 1.79 12.17", "O 6.35 3.79 12.17", "O 9.56 10.82 12.16", "O 10.54 1.55 12.15", "O 2.96 8.57 12.14", "O 7.12 6.34 12.14", "O 0.50 4.08 12.12", "Al 7.88 4.61 11.45", "Al 10.32 9.20 11.44", "Al 5.46 0.17 11.44", "Al 1.25 2.38 11.43", "Al 3.69 6.83 11.42", "Al 2.76 10.29 11.41", "Al 4.58 3.50 11.39", "Al 8.78 1.25 11.39", "Al 0.36 5.73 11.34", "Al 7.06 7.97 11.31", "O 4.78 5.41 11.05", "O 8.95 3.15 11.04", "O 6.95 1.37 11.03", "O 2.77 3.65 11.03", "O 9.38 5.91 11.02", "O 0.57 7.67 11.01", "O 7.19 9.92 11.00", "O 0.99 10.37 10.99", "O 5.24 8.14 10.98", "O 2.35 0.93 10.97"]}, "run_times": ["r²SCAN+rVV10 relaxation of the starting surface in our DFT code, with other functionals' single points, 2 runs (180 atoms): 586 to 1,087 s each on 16 vCPUs (AMD EPYC, AMD EPYC 9755).", "r²SCAN+rVV10 relaxations of a gas in our DFT code, with other functionals' single points, 2 runs (2 to 3 atoms): 800 to 1,851 s each on 8 vCPUs (AMD EPYC).", "r²SCAN+rVV10 relaxations with the treatment undone, in our DFT code (180 atoms): 217 s on 16 vCPUs (AMD EPYC 9755).", "HSE06 single points in our DFT code, from r²SCAN+rVV10's states, 2 runs (180 to 182 atoms): 42 to 75 s each on one H100.", "basin hopping on the learned potentials PET-MAD-XS and PET-MAD-S (1.6), 2 runs (182 atoms): 2,932 to 3,666 s each on 16 vCPUs (AMD EPYC, Intel Xeon).", "r²SCAN+rVV10 relaxations of a coverage's candidates in our DFT code, with other functionals' single points (182 atoms): 3,732 s on 16 vCPUs (AMD EPYC 9755).", "relaxations with a learned potential, and not DFT, 2 runs (182 atoms): 1 to 2 s each on one shared H100.", "r²SCAN+rVV10 relaxations of the surfaces that products leave behind, in our DFT code, with other functionals' single points (179 atoms): 1,408 s on 16 vCPUs (AMD EPYC 9755)."]}